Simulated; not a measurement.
{"material": "amorphous Sb₄₃Ge₂₄Se₂₆Te₇", "family": "selector and phase-change alloys", "design": {"base": "Sb", "second": "Ge", "second_percent": 24, "third": "Te", "third_percent": 7, "fourth": "Se", "fourth_percent": 26}, "nominal_atomic_percent": {"Ge": 24.0, "Sb": 43.0, "Se": 26.0, "Te": 7.0}, "method": "One cell of this glass, which learned potentials quenched from the melt and DFT then relaxed. One cell's values scatter about the glass's. The melts were cooled under a load, which was chosen to bring six trial glasses near their measured densities. So fast a quench leaves more disorder than a real glass has, and the composition may really crystallise or unmix. VASP then calculated the cells in r²SCAN+rVV10 at one k-point, without spin. A cell counts as relaxed if no force is over 0.15 eV/Å. A learned potential proposes how the ions follow a strain or a field, and directions in which it slides are pinned. That can leave one cell's modulus a fifth too high. The moduli are Voigt's averages, an upper bound. Neighbours are counted within 0.4 Å of the sum of their covalent radii but not across four-membered rings, and their means are over the atoms. The mean bond length averages each kind of bond's median. The formation energy is from the elements' crystals and molecules, whose runs had their own cutoff and k-meshes, with no correction. The electrons' responses are plain r²SCAN's. The spectrum is of independent electrons on a finer mesh, with the empty bands raised by HSE06's shift. Tauc's line is fitted where α is 100,000 to 400,000 per cm. The index is at 1550 nm, from that spectrum alone. The index leaves out the defects' absorption, below the Tauc gap or under 0.25 eV in r²SCAN. A nearly gapless cell's index can be a fifth from the others'.", "check_against_measurements": {"summary": "Against measurements on chalcogenide films and glasses, this method's mean error, and its root-mean-square error in a change, were: density 3% low and 4% (32 cases, and 1 with no value); Young's modulus 14% low and 20% (32 cases); index 7% high and 11% (18 cases); dielectric constant κ 4% high and 24% (8 cases, and 2 with no value); Tauc gap 22% low and 29% (27 cases). Over amorphous materials of all sorts, they were 1% high and 2% for 50 bond lengths, and 1% high and 13% for 53 coordination numbers. Between like materials the Tauc gap did no better than predicting no change. There were too few cases to judge dielectric constant κ. No formation energy or thermal conductivity was compared.", "properties": {"density": {"bar": "met", "least_change_taken_as_resolved": "10%"}, "Young's modulus": {"bar": "missed, with an error in a change of 20%, against a bar of 13% and 44% for predicting no change", "least_change_taken_as_resolved": "22%"}, "refractive index": {"bar": "missed, with an error in a change of 11%, against a bar of 3.5% and 22% for predicting no change", "least_change_taken_as_resolved": "13%"}, "mean bond length": {"bar": "missed, with an error in a change of 2.7% among films, against a bar of 2% and 22% for predicting no change", "least_change_taken_as_resolved": "4%"}, "mean coordination number": {"bar": "missed, with an error in a change of 13% (15% among films), against a bar of 10% and 69% for predicting no change", "least_change_taken_as_resolved": "17%"}}, "failed": {"Tauc gap, between like materials": "an error in a change of 29%, against a bar of 9% and 24% for predicting no change"}}, "atoms_in_the_cell": {"Ge": 24, "Sb": 42, "Se": 26, "Te": 7}, "density_g_per_cm3": 5.557, "youngs_modulus_gpa": 30.599, "mean_coordination": 2.97, "mean_bond_length_angstrom": 2.695, "formation_energy_ev_per_atom": -0.005, "refractive_index": 4.72, "tauc_gap_ev": 0.63, "bulk_modulus_gpa": 21.699, "shear_modulus_gpa": 12.095, "hse06_gap_between_levels_at_gamma_ev": 0.737, "failures": ["It gave no response to a field. Its Born charges missed their sum rule by over 0.1 e an atom, as a stalled run's can, and it is left out."], "structure_from_the_learned_potential": {"cubic_cell_side_angstrom": 14.209, "positions_angstrom": {"Ge": [[8.859, 10.969, 11.863], [4.238, 5.88, 11.631], [4.788, 14.196, 4.44], [7.025, 7.52, 9.656], [7.329, 3.407, 9.872], [10.157, 10.906, 14.051], [13.953, 11.812, 4.525], [5.361, 10.569, 10.714], [10.406, 8.998, 11.056], [1.828, 1.827, 0.109], [5.368, 2.488, 12.759], [10.097, 11.03, 2.311], [2.902, 1.514, 4.043], [5.972, 8.729, 3.231], [2.976, 8.406, 12.565], [3.377, 11.892, 11.54], [3.677, 12.019, 4.281], [12.204, 8.678, 9.279], [12.197, 2.328, 0.988], [6.261, 4.455, 7.778], [7.715, 2.489, 4.927], [12.83, 14.167, 0.479], [14.172, 12.89, 2.249], [2.369, 5.899, 0.903]], "Sb": [[1.663, 9.811, 9.08], [12.677, 12.669, 10.134], [7.147, 4.461, 1.363], [13.699, 7.542, 5.277], [8.24, 1.992, 2.396], [10.422, 11.201, 6.479], [4.369, 12.342, 7.962], [6.777, 13.128, 13.091], [9.236, 6.176, 4.599], [13.388, 2.56, 4.709], [1.067, 4.766, 7.713], [9.085, 1.305, 10.401], [3.913, 13.61, 13.524], [5.7, 0.747, 2.063], [8.631, 9.106, 3.417], [10.614, 1.059, 7.917], [11.984, 13.369, 5.48], [5.365, 3.733, 5.349], [13.339, 10.791, 8.054], [0.62, 4.58, 2.963], [9.371, 6.703, 11.983], [4.601, 8.887, 0.768], [3.717, 11.669, 1.507], [12.714, 6.48, 2.797], [2.076, 6.184, 5.425], [13.788, 8.779, 1.341], [5.157, 10.058, 5.481], [9.992, 12.651, 9.005], [10.019, 13.49, 3.322], [9.872, 5.244, 9.545], [12.528, 4.563, 10.39], [11.793, 1.901, 11.298], [11.845, 5.602, 13.062], [8.075, 12.356, 5.137], [5.045, 0.797, 6.981], [7.87, 0.507, 6.707], [3.117, 2.805, 9.711], [9.823, 5.573, 1.796], [2.66, 8.911, 6.311], [10.499, 7.404, 7.67], [1.111, 9.543, 3.995], [6.488, 5.966, 3.76]], "Se": [[2.994, 7.691, 2.529], [8.849, 7.946, 1.102], [1.129, 0.825, 2.462], [4.915, 8.806, 9.21], [1.819, 12.777, 5.632], [0.251, 0.387, 13.007], [2.618, 13.242, 9.723], [7.541, 1.397, 13.327], [4.665, 6.06, 14.162], [1.047, 7.236, 13.46], [8.879, 9.12, 8.884], [1.158, 11.485, 0.759], [4.091, 5.026, 8.738], [6.566, 4.581, 11.894], [6.512, 12.246, 9.465], [2.53, 4.034, 11.9], [6.766, 9.652, 12.403], [5.431, 1.637, 10.319], [13.192, 0.772, 8.994], [1.523, 10.408, 11.85], [10.641, 3.236, 13.557], [14.172, 3.656, 0.535], [9.388, 3.863, 5.9], [12.102, 10.016, 3.125], [11.186, 2.941, 3.014], [6.963, 6.67, 7.314]], "Te": [[6.989, 12.294, 1.595], [10.631, 13.476, 13.53], [12.297, 9.639, 13.233], [12.592, 4.352, 6.789], [3.899, 3.321, 2.459], [1.719, 2.168, 6.339], [0.285, 7.338, 9.628]]}}, "structure_relaxed_by_dft": {"cubic_cell_side_angstrom": 14.308, "positions_angstrom": {"Ge": [[8.91, 11.066, 12.065], [4.483, 6.051, 11.625], [4.805, 0.003, 4.53], [7.043, 7.584, 9.77], [7.353, 3.335, 9.985], [10.23, 10.891, 14.256], [13.733, 11.717, 4.25], [5.45, 10.621, 10.854], [10.46, 9.103, 11.15], [1.826, 1.919, 0.215], [5.484, 2.507, 12.944], [10.115, 11.148, 2.441], [2.802, 1.399, 4.196], [5.897, 8.661, 3.1], [2.85, 8.366, 12.564], [3.435, 11.889, 11.656], [3.812, 12.072, 4.396], [12.29, 8.743, 9.367], [12.277, 2.365, 0.945], [6.336, 4.464, 7.904], [7.807, 2.509, 5.003], [12.897, 0.0, 0.376], [14.148, 13.013, 2.151], [2.602, 5.806, 0.791]], "Sb": [[1.638, 9.858, 9.198], [12.837, 12.752, 10.176], [6.975, 4.54, 1.549], [13.961, 7.669, 5.204], [8.18, 2.042, 2.417], [10.54, 11.345, 6.521], [4.531, 12.423, 7.97], [6.793, 13.178, 13.304], [9.521, 6.269, 4.456], [13.449, 2.721, 4.58], [1.158, 4.618, 7.527], [9.155, 1.324, 10.465], [3.903, 13.72, 13.599], [5.637, 0.795, 2.126], [8.597, 9.131, 3.388], [10.66, 1.046, 7.963], [12.136, 13.486, 5.494], [5.455, 3.726, 5.47], [13.461, 10.862, 8.1], [0.575, 4.761, 2.916], [9.462, 6.758, 12.071], [4.448, 9.077, 0.512], [3.628, 11.824, 1.526], [12.675, 6.569, 2.89], [2.211, 6.23, 5.333], [14.013, 8.657, 1.321], [5.268, 10.017, 5.433], [10.112, 12.718, 9.06], [10.096, 13.65, 3.414], [9.906, 5.285, 9.639], [12.581, 4.593, 10.432], [11.878, 1.947, 11.363], [11.91, 5.628, 13.126], [8.155, 12.471, 5.222], [5.07, 0.848, 7.087], [7.912, 0.523, 6.813], [3.096, 2.936, 9.938], [9.612, 5.774, 1.532], [2.745, 8.967, 6.304], [10.516, 7.415, 7.788], [1.335, 9.663, 3.875], [6.59, 6.036, 3.995]], "Se": [[3.075, 7.718, 2.415], [8.717, 8.171, 0.944], [1.061, 0.809, 2.531], [5.006, 8.926, 9.26], [2.053, 12.517, 5.939], [0.3, 0.521, 13.089], [2.626, 13.062, 9.71], [7.634, 1.32, 13.419], [4.862, 6.4, 14.142], [0.971, 7.179, 13.628], [8.944, 9.181, 8.966], [1.131, 11.635, 0.689], [4.12, 5.037, 8.78], [6.772, 4.525, 12.015], [6.583, 12.383, 9.707], [2.71, 4.262, 12.106], [6.833, 9.668, 12.544], [5.399, 1.657, 10.438], [13.274, 0.805, 9.075], [1.486, 10.442, 11.909], [10.675, 3.265, 13.647], [14.253, 3.707, 0.508], [9.504, 3.919, 5.862], [12.164, 10.108, 3.181], [11.286, 3.035, 2.982], [6.997, 6.706, 7.454]], "Te": [[6.958, 12.436, 1.767], [10.744, 13.469, 13.53], [12.39, 9.615, 13.462], [12.768, 4.553, 6.644], [3.757, 3.29, 2.691], [1.617, 1.882, 6.509], [0.26, 7.392, 9.69]]}}, "run_times": ["melt and quench on a learned NEP in LAMMPS, and an anneal on PET-MAD-S 1.6, 6 runs (99 to 101 atoms): 736 to 940 s each on 4 vCPUs (AMD EPYC, Intel Xeon).", "r²SCAN+rVV10 relaxation in VASP, 6 runs (99 to 101 atoms): 374 to 1,084 s each on 16 vCPUs (AMD EPYC, Intel Xeon).", "r²SCAN response to a field in VASP, 2 runs (99 to 101 atoms): 3,532 to 4,188 s each on 16 vCPUs (AMD EPYC, Intel Xeon).", "r²SCAN+rVV10 elastic constants in VASP, 6 runs (99 to 101 atoms): 609 to 1,404 s each on 16 vCPUs (AMD EPYC, Intel Xeon).", "HSE06 levels in VASP, 4 runs (99 to 101 atoms): 164 to 235 s each on 16 vCPUs (AMD EPYC, Intel Xeon).", "r²SCAN optical spectrum in VASP, 4 runs (99 to 101 atoms): 445 to 721 s each on 16 vCPUs (AMD EPYC).", "r²SCAN response to a field in VASP, with no result, 2 runs: 76 to 139 s each on 16 vCPUs (AMD EPYC, Intel Xeon).", "r²SCAN+rVV10 force constants in VASP (101 atoms): 713 s on 16 vCPUs (AMD EPYC)."]}